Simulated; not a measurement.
{"formula": "LiIn2S3Br", "space_group": "R-3m", "property": "effective masses", "method": {"name": "r²SCAN without spin–orbit coupling or phonons, as the bare bands' conductivity masses, averaged over each edge's carriers at 300 K", "program": "The DFT code and BoltzTraP2 26.3.1", "known_error": "In our tests against HSE06 with spin–orbit coupling, r²SCAN's mean masses were 8% off for the electrons of 12 semiconductors and 13% off for the holes of nine, which were mostly too light."}, "notes": ["A carrier's mass is the harmonic mean over directions.", "The distance to the next band is the least at one k-point, among the states within 0.1 eV of the edge.", "The remaining notes are on the crystal's structure and ground state.", "The gap in r²SCAN is typically 20 to 30% too narrow, by our tests."], "structure": {"cell": {"a": 7.755, "c": 18.622}, "sites": [["Li", "6c", 0, 0, 0.4032], ["In", "3a", 0, 0, 0], ["In", "9d", 0.5, 0, 0.5], ["S", "18h", 0.1527, 0.8473, 0.0904], ["Br", "6c", 0, 0, 0.2638]], "relaxed_in": "r²SCAN", "starting_structure": "a calculated one, made by putting other elements into a structure from the Materials Project or the Crystallography Open Database and relaxing it with the learned potential PET-OMat"}, "values": {"electron_mass_mₑ": 0.45, "electron_masses_by_direction_mₑ": {"in the ab plane": 0.44, "along c": 0.48}, "electron_density_of_states_mass_mₑ": 0.44, "effective_density_of_conduction_states_at_300_K_per_cm3": 7.3e+18, "conduction_bottom_at": "Γ", "distance_to_the_next_conduction_band_eV": 0.19, "hole_mass_mₑ": 2.1, "hole_masses_by_direction_mₑ": {"in the ab plane": 3.1, "along c": 1.3}, "hole_density_of_states_mass_mₑ": 3.0, "effective_density_of_valence_states_at_300_K_per_cm3": 1.3e+20, "valence_top_at": "Γ", "distance_to_the_next_valence_band_eV": 0.0}, "ground_state": {"method": "r²SCAN", "program": "dft", "energy_above_hull_meV_per_atom": 32, "magnetic_order": "none"}, "run_times": {"this_property": ["r²SCAN single point with band energies, 2 runs (14 atoms, 3×3×3 k-mesh): 7 s (bands at 11 k-points) and 20 s (bands at 31 k-points) on 4 vCPUs (Intel Xeon).", "r²SCAN single point with band energies, 4 runs (14 atoms, 3×3×3 k-mesh): from 4 s (bands at 116 k-points) to 75 s (bands at 320 k-points) on 16 vCPUs, summing to 93 s.", "BoltzTraP2, band interpolation and Boltzmann transport (14 atoms, 9 bands, 299 irreducible k-points): 32 s on 4 vCPUs (Intel Xeon).", "Together these used 29 vCPU-minutes."]}}